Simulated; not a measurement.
{"formula": "MoBrCl3", "space_group": "P-1", "property": "magnetic ordering temperature, exchange couplings and magnons", "method": {"name": "r²SCAN+U+rVV10 (U = 2.7 eV on Mo) fit to collinear orders' energies, with a classical Monte Carlo", "program": "The DFT code and UppASD 6.0.2", "known_error": "On oxides and fluorides with a U it was mostly too low, and came within a quarter of the measured ordering temperature for 7 of 9 in our first test but only 1 of 11 in a second, where it gave 0.1 to 2 times the measured one, and it was far too high for a ferromagnetic iodide."}, "notes": ["These values belong to the calculated collinear order, which may well not be the real one, and another order would have others.", "The couplings are from the energies of collinear orders, with the relaxed crystal held. 18 runs were made, in cells of up to 40 atoms. The k-meshes have 24 to 48 points.", "The model leaves out anisotropy, which can hold a collinear order against a small gain.", "The Curie–Weiss temperature is much rougher than an ordering temperature, and can have the wrong sign where couplings compete.", "A coupling's neighbours are the number of such pairs that an atom of its first site has, on average.", "With the same couplings, quantum spins S would have mean-field and Curie–Weiss temperatures (S + 1)/S times as large as these classical ones.", "With a U the couplings and magnons may still be too strong. Classical spins order too low, which can hide that in the temperature.", "The remaining notes are on the crystal's structure and ground state.", "r²SCAN+U+rVV10 can choose the wrong magnetic order, or give one to a crystal that really has none.", "With a U, an order of the d orbitals can distort a crystal far more than it really does."], "caution": "Some of these results are doubtful; see the notes after them.", "structure": {"cell": {"a": 6.84, "b": 6.981, "c": 6.987, "alpha": 103.51, "beta": 115.74, "gamma": 108.01}, "sites": [["Mo", "2i", 0.2428, 0.0009, 0.2434], ["Br", "2i", 0.4777, 0.1884, 0.7016], ["Cl", "2i", 0.0188, 0.8197, 0.8053], ["Cl", "2i", 0.0362, 0.3, 0.7696], ["Cl", "2i", 0.4679, 0.7028, 0.739]], "relaxed_in": "r²SCAN+U+rVV10 (U = 2.7 eV on Mo)", "starting_structure": "a calculated one, made by putting other elements into a structure from the Materials Project or the Crystallography Open Database and relaxing it with the learned potential PET-OMat"}, "values": {"neel_temperature_K": null, "mean_field_temperature_K": null, "curie_weiss_temperature_K": -7.0, "model_keeps_the_order": false, "magnon_bandwidth_meV": null, "mean_spins_with_what_they_induce_μB": {"Mo": 2.0}, "chief_couplings": [{"pair": "Mo–Mo", "distance_Å": 3.57, "neighbours": 1, "spins": "opposed", "J_meV": -8.9}, {"pair": "Mo–Mo", "distance_Å": 3.78, "neighbours": 1, "spins": "parallel", "J_meV": 5.2}, {"pair": "Mo–Mo", "distance_Å": 5.86, "neighbours": 1, "spins": "parallel", "J_meV": 0.9}, {"pair": "Mo–Mo", "distance_Å": 5.86, "neighbours": 1, "spins": "opposed", "J_meV": 0.5}, {"pair": "Mo–Mo", "distance_Å": 6.0, "neighbours": 1, "spins": "opposed", "J_meV": 1.4}, {"pair": "Mo–Mo", "distance_Å": 6.02, "neighbours": 1, "spins": "parallel", "J_meV": 1.1}, {"pair": "Mo–Mo", "distance_Å": 6.98, "neighbours": 2, "spins": "opposed", "J_meV": 0.12}, {"pair": "Mo–Mo", "distance_Å": 7.35, "neighbours": 2, "spins": "opposed", "J_meV": -1.1}]}, "ground_state": {"method": "r²SCAN+U+rVV10", "program": "dft", "energy_above_hull_meV_per_atom": 125, "magnetic_order": "antiferromagnetic"}, "notes_on_the_results": {"notes": ["They are fitted to E = −Σ J e·e over pairs of unit vectors, so a positive J favours parallel spins. There are 11 couplings, out to 7.4 Å, which take in those of longer bonds. Of the couplings, 3 are too small to tell from none, and taken as none. The fit misses the energies by 0.18 meV per spin, where those energies span 15 meV per spin. So large a misfit could hide weak couplings that matter, so the results are rough.", "All of one atom's couplings add up to: Mo +16.3 meV. In such a sum each counts as positive where it favours this order. In the model, parallel spins lie 9.1 meV per spin above this order, with the structure held.", "Cooled in UppASD, the model ends in a spiral or canted state, 0.51 meV per spin below this order. That gain is 5.8% of the cooled state's energy. In that state the Mo–Mo pairs at 6.00 Å that are opposed in this order have a mean cosine of +0.89, and the Mo–Mo pairs at 6.02 Å that are parallel in this order have a mean cosine of −0.73.", "In a classical Monte Carlo (UppASD) the cooled state orders at 19 K, against 67 K in mean field. Since that state isn't the collinear order that was calculated, neither of its temperatures is given as a value. In one direction its order has next to no stiffness, since its layers or chains are hardly coupled or since couplings cancel, and a lone layer or chain of such spins never quite orders. So the Monte Carlo's figure is only an estimate: the temperature at which the order spreads across the finite sample that was simulated, or across one of its layers. Whether and where the real crystal orders would depend on its anisotropy and on quantum fluctuations, which are left out.", "The remaining notes are on the crystal's structure and ground state.", "The crystal's relaxation began in space group C2/m with 10 atoms in the primitive cell, and didn't keep that symmetry.", "A U works against bonds between atoms of Mo or W, and favours moments in their place. In this crystal, atoms of Mo or W have moments, and their polyhedra share edges or faces. Not all such neighbours really bond. But if these do, their moments, their couplings and the gap may be false, and a form with shorter bonds may be more stable.", "The gap in r²SCAN+U+rVV10 may be too narrow, but a U on Mo or W can also open a gap in a crystal that is really a metal."]}, "run_times": {"this_property": ["r²SCAN+U+rVV10 single point, 18 runs (spin-polarised): from 28 s (20 atoms, 48 k-points) to 1.7 min (40 atoms, 24 k-points) on 16 vCPUs, summing to 20 min.", "UppASD, classical Heisenberg Monte Carlo temperature scan with the model's ground state (4 spins and 20 couplings per cell, supercells of some thousands of spins): 41 s on 16 vCPUs (Intel Xeon).", "Together these used 5.5 vCPU-hours."]}}